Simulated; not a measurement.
{"formula": "ScNi2Sn", "space_group": "Fm-3m", "property": "phonon-limited electrical resistivity", "method": {"name": "Harmonic phonons and their coupling to the electrons by linear response in PBEsol, with spin–orbit coupling, and then the Boltzmann equation, whose result our own script scales to the converged plasma energy", "program": "dft", "known_error": "In our tests on 16 heavy metals it gave 0.6 to 1.3 times the measured resistivities, and typically 0.85 times."}, "notes": ["The mesh of phonons stands for a supercell 13 Å wide. The electrons' smearing of 0.4 eV, with which the phonons were calculated, can hide a weak charge-density wave. For the sums over the Fermi surface, the phonons and their coupling were interpolated onto a much denser mesh.", "The wire is a square one along an edge of the cubic cell, whose walls scatter every electron diffusely. Wires in other directions may differ: in our two tests on cubic metals, they gave up to 7% more in NiAl, and about twice as much in ReO₃.", "In our tests on 19 superconductors, which were without spin–orbit coupling, λ in PBEsol missed the value inferred from experiment by a factor of 1.4 on average.", "It's in PBEsol since the DFT code's linear response in r²SCAN doesn't take spin–orbit coupling."], "caution": "Some of these results are doubtful; see the notes after them.", "structure": {"cell": {"a": 6.21}, "sites": [["Sc", "4a", 0, 0, 0], ["Ni", "8c", 0.25, 0.25, 0.25], ["Sn", "4b", 0.5, 0.5, 0.5]], "relaxed_in": "r²SCAN", "starting_structure": "a measured one from the Crystallography Open Database"}, "values": {"resistivity_300K_microohm_cm": 41, "resistivity_rise_300K_percent_per_K": 0.35, "resistivity_77K_microohm_cm": 8.0, "resistivity_of_8nm_wire_along_best_of_three_axes_300K_microohm_cm": 51, "current_weighted_mean_free_path_300K_nm": 3.4, "drude_lifetime_300K_fs": 7.7, "electronic_thermal_conductivity_by_wiedemann_franz_300K_W_per_m_K": 18, "plasma_energy_eV": 3.9, "root_mean_square_fermi_speed_1e6_m_per_s": 0.37, "states_of_both_spins_at_fermi_level_per_eV_per_atom": 0.63, "electron_phonon_coupling_lambda": 0.49, "transport_electron_phonon_coupling": 0.59, "phonon_energy_below_which_half_of_the_transport_coupling_lies_meV": 11, "phonon_energy_below_which_half_of_the_resistivity_at_77K_lies_meV": 11}, "ground_state": {"method": "r²SCAN", "program": "dft", "energy_above_hull_meV_per_atom": 5, "magnetic_order": "none"}, "notes_on_the_results": {"notes": ["The values aren't for the structure given, but for the one to which it relaxes again in PBEsol without spin–orbit coupling, where its volume is 1.7% smaller.", "In μΩ cm, the resistivity is 1207 times the transport coupling, λ_tr, over the square of the plasma energy in eV, times 0.98 for how fully 300 K excites the phonons, and times 0.92 for the rest: the current favours the states that scatter least, and the bands change within kT of the Fermi level. The rise with temperature and the value at 77 K are by Ziman's formula, which at 77 K lay 10 to 80% above the full Boltzmann equation in our tests.", "The mean free path isn't scaled to the converged plasma energy, and its convergence with the mesh for the Fermi surface wasn't checked. With an eighth of the points on the mesh for the Fermi surface, the resistivity comes out 5% higher, and the wire's differs by 11%. The full mesh's density of states is within 3% of the converged one. The phonons' own mesh wasn't refined. The phonons were calculated directly at none of the wavevectors that would double the primitive cell, so an instability there could be missed."]}, "run_times": {"this_property": ["PBEsol single point (4 atoms, 6×6×6 k-mesh): 7 s on 4 vCPUs (AMD EPYC).", "PBEsol relaxation, 2 runs (4 atoms): 8 s (15×15×15 k-mesh, 3 steps) and 10 s (9×9×9 k-mesh, 5 steps) on 4 vCPUs (AMD EPYC).", "PBEsol+SOC DFPT electron–phonon coupling with its ground state, Boltzmann resistivity and Eliashberg equations (4 atoms, 9×9×9 k-mesh, 3×3×3 q-mesh, 22×22×22 fine k- and q-mesh): 20 min on 60 vCPUs (Intel Xeon).", "Together these used 20 vCPU-hours."]}}